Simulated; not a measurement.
{"formula": "GdFe3(BO3)4", "space_group": "R32", "property": "the elastic constants, and the bulk, shear and Young's moduli", "method": {"name": "small strains, starting from the crystal as relaxed in r²SCAN+rVV10", "program": "our DFT code", "run_in": "r²SCAN+rVV10", "as_run": ["Our DFT code strained the relaxed crystal, in r²SCAN+rVV10."], "by_quantity": ["bulk modulus: r²SCAN+rVV10, Hill's mean"], "in_general": "The cell is strained slightly along each independent direction, its atoms are relaxed, and the elastic constants are read from the stresses, in the ground state's own method and magnetic order. The moduli are Hill's means for a dense polycrystal at 0 K. They say how a perfect crystal gives at first, and nothing of when it yields or breaks. Our DFT code, VASP or ABINIT gives the forces and stresses, and our own scripts fit the constants to them. Outside our DFT code they also relax the atoms, and they correct VASP's stress for its cutoff."}, "notes": ["Our DFT code strained the relaxed crystal, in r²SCAN+rVV10."], "caution": "Some of these results are doubtful; see the notes after them.", "values": {"bulk_modulus_in_GPa": 184, "shear_modulus_in_GPa": 56, "Young's_modulus_in_GPa": 152}, "structure": {"cell": {"a": 9.557, "c": 7.542}, "sites": [["Gd", "3a", 0, 0, 0], ["Fe", "9d", 0.549, 0, 0], ["B", "3b", 0, 0, 0.5], ["B", "9e", 0.4487, 0, 0.5], ["O", "9e", 0.5922, 0, 0.5], ["O", "9e", 0.856, 0, 0.5], ["O", "18f", 0.0243, 0.2117, 0.1828]], "relaxed_in": "r²SCAN+rVV10", "starting_structure": "a measured one from the Crystallography Open Database"}, "notes_on_the_results": {"notes": ["Elastic constants in GPa (atoms relaxed under strains of about 1%, x along a and y in the plane of a and b): C₁₁ = 337, C₁₂ = 195, C₁₃ = 115, C₃₃ = 215, C₄₄ = 48.6, C₁₄ = 29.6.", "A polycrystal, by Hill's mean: bulk modulus 184 GPa, shear modulus 55.8 GPa, Young's modulus 152 GPa, Poisson's ratio 0.36. The crystal is so anisotropic that the mean is only a rough guide, since Reuss's and Voigt's bounds put the shear modulus between 47.0 and 64.5 GPa."]}, "run_times": {"this_calculation": ["Our DFT code, r²SCAN+rVV10 relaxation in a fixed cell for the elastic constants, 5 runs (40 atoms, 50 k-points, spin-polarised): from 24 s (4 steps) to 2.1 min (5 steps) on 16 vCPUs, summing to 6.9 min."]}}